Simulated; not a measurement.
{"formula": "KGaH4", "space_group": "Pnma", "property": "relaxed structure and formation energy", "method": {"name": "r²SCAN", "program": "our DFT code", "known_error": "On compounds other than oxides and halides in our tests, it missed measured formation enthalpies by 0.06 eV per atom and volumes by 1.6% on average. Its competing phases and elements may have used one too. Put on one zero, their energies agreed within 0.13 meV per atom in nine of ten, but about one magnetic run in fifty ended in another state."}, "notes": ["The hull is built from a list of measured and predicted phases of these elements, in the same method. Most of those were relaxed by a learned potential and then loosely by DFT, which in a few left the potential's cell as it was.", "The formation energy leaves out zero-point energy, which matters with so much hydrogen.", "A label such as H1 counts that element's sites, in the structure's order.", "The formation energy is relative to bcc K, α-Ga and H₂ molecules.", "The gap in r²SCAN is typically 20 to 30% too narrow, by our tests."], "values": {"formation_energy_eV_per_atom": -0.255, "energy_above_hull_meV_per_atom": 0, "cohesive_energy_eV_per_atom": 2.43, "band_gap_eV": 5.56, "gap_is_direct": false, "least_direct_gap_eV": 5.67, "density_g_per_cm3": 2.11, "volume_Å3_per_atom": 14.81, "magnetic_order": "none", "dimensions_of_bonding": 3, "is_polar": false, "nearest_neighbours_Å": {"Ga–H": 1.58, "K–H": 2.75}, "neighbours": {"K": "10 H at 2.75 to 3.08 Å", "Ga": "4 H (2 at 1.58 and 2 at 1.59 Å) [GaH₄ tetrahedron]", "H1": "1 Ga at 1.58 Å and 3 K (1 at 2.75 and 2 at 3.08 Å)", "H2": "1 Ga at 1.58 Å and 1 K at 2.78 Å", "H3": "1 Ga at 1.59 Å and 3 K (1 at 2.78, 1 at 2.81 and 1 at 2.93 Å)"}, "shortest_distances_of_other_pairs_Å": {"K–Ga": 3.57}, "lowest_mixture_of_other_formulas": [{"formula": "KGaH2", "space_group": "Pnma", "share_of_atoms": 0.667, "formation_energy_eV_per_atom": -0.306, "structure_is_by_analogy": true}, {"formula": "H2", "share_of_atoms": 0.333}], "energy_above_that_mixture_meV_per_atom": -51}, "measured": ["Measured at an unlisted temperature: a = 8.987 Å, b = 5.613 Å and c = 7.262 Å (Koordinatsionnaya Khimiya 16, 1210, 1990; COD 1534795). That crystal had deuterium in place of hydrogen. The relaxed volume is 3.0% smaller. In the measured cell, the relaxed fractional coordinates put every atom but H within 0.12 Å of its measured place, and every H within 0.19 Å.", "Measured: volume 15.26 Å³/atom (diffraction)."], "structure": {"cell": {"a": 8.944, "b": 5.511, "c": 7.213}, "sites": [["K", "4c", 0.1793, 0.25, 0.1651], ["Ga", "4c", 0.0668, 0.25, 0.6905], ["H", "4c", 0.1998, 0.25, 0.546], ["H", "4c", 0.4078, 0.25, 0.904], ["H", "8d", 0.0835, 0.0175, 0.8198]], "relaxed_in": "r²SCAN", "before_relaxation": {"source": "a measured one, of the deuterated compound, from the Crystallography Open Database", "space_group": "Pnma", "cell": {"a": 8.987, "b": 5.613, "c": 7.262}, "sites": [["K", "4c", 0.1886, 0.25, 0.1537], ["Ga", "4c", 0.0689, 0.25, 0.689], ["H", "4c", 0.1805, 0.25, 0.5359], ["H", "4c", 0.4133, 0.25, 0.8864], ["H", "8d", 0.0776, 0.0263, 0.8108]]}}, "notes_on_the_results": {"notes": ["DFT reaches this structure both by itself and after a learned potential has taken the relaxation's first steps. No distortion of lower symmetry was looked for, except any that an order of spins or orbitals brings, so the crystal may be unstable against one.", "An estimate puts this formula's other structure higher. It rests on a stored DFT result in ABINIT's r²SCAN, shifted by a fit to the scale of our DFT code's r²SCAN. Only the shift depends on a structure that a learned potential relaxed.", "No moments survive from a start with parallel spins.", "The band gap is indirect, from a point near k = (0, 0.32, 0.37) to a point near k = (0.33, 0, 0). The least direct gap lies at a point near k = (0.25, 0, 0). Here k is in the reciprocal axes of the conventional cell."]}, "run_times": {"relaxation_and_ground_state": ["Our DFT code, r²SCAN single point, 2 runs (24 atoms, spin-polarised): 16 s (24 k-points) and 17 s (36 k-points) on 4 vCPUs (AMD EPYC).", "Our DFT code, r²SCAN single point (24 atoms, 120 k-points): 8 s on 16 vCPUs (AMD EPYC).", "Our DFT code, r²SCAN relaxation, 2 runs (24 atoms, 6 steps): 8 s (24 k-points) and 15 s (36 k-points) on 16 vCPUs.", "Our DFT code, r²SCAN single point with band energies, 2 runs (24 atoms, 36 k-points): 8 s (bands at 57 k-points) and 8 s (bands at 42 k-points) on 16 vCPUs (AMD EPYC).", "Our DFT code, r²SCAN single point with band energies (24 atoms, 36 k-points, bands at 18 k-points): 11 s on 4 vCPUs (AMD EPYC).", "Together these used 15 vCPU-minutes."]}}